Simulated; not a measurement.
{"material": "amorphous B₀.₆Ga₀.₄O₁.₅ on GaP", "family": "amorphous insulators on silicon, germanium and other cubic channels", "design": {"channel": "GaP", "host": "B", "guest": "Ga", "share": 0.4, "nitrogen": 0}, "what": "one periodic stack of amorphous B₀.₆Ga₀.₄O₁.₅ and GaP(001), with two interfaces", "formula": "Ga72B36O102P40", "method": "A stack is periodic, with two abrupt interfaces on GaP(001), and has no native oxide, interlayer, hydrogen or fixed charge. Both of the channel's faces end in Ga. The insulator has just enough extra anions to take the electrons of the faces' cut bonds. The insulator was melted and quenched between the faces by the learned potential PET-MAD, with every mass set to 25 u, under restraints that keep the channel whole, its back bonds free of anions, the anions apart and the film unpolarised. Then r²SCAN relaxed it for up to about eight steps at one k-point, with the channel's inner planes held, and lined up the two sides by the potentials at their atoms. The insulator's edges are medians over 6 cells of the glass alone, which PET-MAD quenched and r²SCAN relaxed. They are from PBE0 with 1/ε∞ of exact exchange, in one snapshot of PET-MAD's zero-point and 300 K vibrations. The channel's edges are HSE06's at r²SCAN's lattice, with the valence edge raised as spin–orbit coupling raises r²SCAN's. The code is our DFT code, but for the channel's lattice and spin–orbit shift and the glass's ε∞, which are VASP's.", "check_against_measurements": {"summary": "This method failed its check, against internal photoemission from one group on 12 channels and photoemission from seven groups on silicon. Between channels, a change in the insulator's conduction edge over the channel's valence edge was 0.68 eV off (root mean square), where 0.5 was allowed and predicting no change gives 0.70. A change of insulator was 0.69 eV off for electrons, against 0.64, and 0.87 for holes, against 0.92. Without silica, both were about twice as far off as predicting no change. Against internal photoemission, the conduction edges of insulators other than silica lay 0.5 eV too low on silicon, on average, and 0.5 eV too high on germanium. Barriers for holes were 0.7 eV too high on average, and Al₂O₃'s and HfO₂'s on silicon 0.9 to 2.3 eV too high. Nine of the alloy channels weren't compared, SiGe among them. The channel's gap, which the barrier for electrons subtracts, is unchecked, as are the density, the permittivity and the bonds.", "properties": {}}, "caveats": ["The potential feels no long-range field, and it sets where the ions near the interface end up, and so the interface's dipole. Melting eight pairs again in r²SCAN moved their mean barriers by up to 0.7 eV, and the standard errors leave that out.", "A stack has a gap if r²SCAN gives it over 0.3 eV at its one k-point. The others are averaged in, and the mean is unsound if they are the majority.", "By our own rule, a cell is partly crystallised if its cations' strongest Bragg peak is over half a perfect crystal's. Glassy ones have 0.15 to 0.4 of it, and some lie between.", "The hybrid's gaps of these glasses can miss those of real films by about 2 eV either way. Silica's is 9.9 eV against a measured 8.9 (Afanas'ev and Stesmans, 2000)."], "this_stack": {"electron_barrier_ev": 1.721, "hole_barrier_ev": 3.388, "r2scan_gap_at_one_k_point_ev": 2.268}, "mean_of_all_stacks": {"electron_barrier_ev": 1.492, "hole_barrier_ev": 3.618, "percent_with_a_gap": 100.0}, "partly_crystallised": false, "strongest_bragg_peak_of_the_cations": 0.183, "mean_atom_of_the_channel_faces": {"bonds_to_insulator_anions": 2.0, "bonds_to_insulator_cations": 0.062, "bonds_along_the_face": 0.0, "share_with_under_four_bonds": 0.062}, "largest_force_left_ev_angstrom": 0.052, "quench_ps": 14.4, "structure_from_learned_potential": {"lattice_angstrom": [[10.9, 0.0, 0.0], [0.0, 10.9, 0.0], [0.0, 0.0, 34.272]], "sites_fractional": [["Ga", 0.0173, 0.0153, 0.3978], ["Ga", 0.239, 0.2237, 0.3983], ["Ga", 0.0005, 0.4886, 0.3979], ["Ga", 0.2833, 0.7798, 0.3918], ["Ga", 0.4994, 0.9929, 0.3938], ["Ga", 0.7197, 0.2237, 0.3945], ["Ga", 0.5301, 0.541, 0.402], ["Ga", 0.7603, 0.7557, 0.4007], ["P", 0.1304, 0.3677, 0.359], ["P", 0.3736, 0.1197, 0.3561], ["P", 0.1242, 0.8757, 0.3583], ["P", 0.3869, 0.6294, 0.3575], ["P", 0.6203, 0.381, 0.3614], ["P", 0.8735, 0.1213, 0.3576], ["P", 0.6331, 0.8714, 0.3568], ["P", 0.8769, 0.6204, 0.3593], ["Ga", 0.0006, 0.2505, 0.3185], ["Ga", 0.2484, 0.9991, 0.317], ["Ga", 0.9971, 0.7464, 0.3191], ["Ga", 0.2521, 0.4986, 0.3196], ["Ga", 0.4968, 0.2528, 0.319], ["Ga", 0.7513, 0.9983, 0.3172], ["Ga", 0.5062, 0.753, 0.3168], ["Ga", 0.7522, 0.4987, 0.3194], ["P", 0.125, 0.125, 0.2783], ["P", 0.375, 0.375, 0.2783], ["P", 0.125, 0.625, 0.2783], ["P", 0.375, 0.875, 0.2783], ["P", 0.625, 0.125, 0.2783], ["P", 0.875, 0.375, 0.2783], ["P", 0.625, 0.625, 0.2783], ["P", 0.875, 0.875, 0.2783], ["Ga", 0.0, 0.0, 0.2385], ["Ga", 0.25, 0.25, 0.2385], ["Ga", 0.0, 0.5, 0.2385], ["Ga", 0.25, 0.75, 0.2385], ["Ga", 0.5, 0.0, 0.2385], ["Ga", 0.75, 0.25, 0.2385], ["Ga", 0.5, 0.5, 0.2385], ["Ga", 0.75, 0.75, 0.2385], ["P", 0.125, 0.375, 0.1988], ["P", 0.375, 0.125, 0.1988], ["P", 0.125, 0.875, 0.1988], ["P", 0.375, 0.625, 0.1988], ["P", 0.625, 0.375, 0.1988], ["P", 0.875, 0.125, 0.1988], ["P", 0.625, 0.875, 0.1988], ["P", 0.875, 0.625, 0.1988], ["Ga", 0.0, 0.25, 0.159], ["Ga", 0.25, 0.0, 0.159], ["Ga", 0.0, 0.75, 0.159], ["Ga", 0.25, 0.5, 0.159], ["Ga", 0.5, 0.25, 0.159], ["Ga", 0.75, 0.0, 0.159], ["Ga", 0.5, 0.75, 0.159], ["Ga", 0.75, 0.5, 0.159], ["P", 0.125, 0.125, 0.1193], ["P", 0.375, 0.375, 0.1193], ["P", 0.125, 0.625, 0.1193], ["P", 0.375, 0.875, 0.1193], ["P", 0.625, 0.125, 0.1193], ["P", 0.875, 0.375, 0.1193], ["P", 0.625, 0.625, 0.1193], ["P", 0.875, 0.875, 0.1193], ["Ga", 0.0028, 0.0043, 0.0782], ["Ga", 0.2577, 0.2441, 0.0779], ["Ga", 0.0046, 0.4984, 0.0804], ["Ga", 0.2466, 0.7485, 0.078], ["Ga", 0.4979, 0.0036, 0.0793], ["Ga", 0.7483, 0.254, 0.0774], ["Ga", 0.5014, 0.4968, 0.0756], ["Ga", 0.7443, 0.753, 0.0825], ["P", 0.1322, 0.3734, 0.0386], ["P", 0.3873, 0.1278, 0.0359], ["P", 0.1292, 0.8812, 0.0372], ["P", 0.3644, 0.6175, 0.0349], ["P", 0.6303, 0.375, 0.0323], ["P", 0.8781, 0.1308, 0.0375], ["P", 0.6243, 0.8739, 0.0415], ["P", 0.8717, 0.629, 0.0467], ["Ga", 0.983, 0.2804, 0.999], ["Ga", 0.2729, 0.9931, 0.9958], ["Ga", 0.9721, 0.7711, 0.008], ["Ga", 0.2543, 0.4753, 0.9905], ["Ga", 0.5458, 0.209, 0.9905], ["Ga", 0.7534, 0.9933, 0.0011], ["Ga", 0.4658, 0.7825, 0.0072], ["Ga", 0.7583, 0.5212, 0.9997], ["B", 0.724, 0.3294, 0.6453], ["B", 0.3078, 0.0748, 0.6595], ["Ga", 0.4022, 0.4729, 0.7764], ["Ga", 0.3266, 0.8418, 0.4728], ["B", 0.1333, 0.7132, 0.8372], ["O", 0.9257, 0.6746, 0.5499], ["O", 0.9647, 0.3709, 0.5543], ["O", 0.6942, 0.2919, 0.857], ["O", 0.3413, 0.6358, 0.7778], ["B", 0.6929, 0.5602, 0.6306], ["O", 0.0669, 0.5207, 0.6193], ["O", 0.9905, 0.4166, 0.8755], ["O", 0.1694, 0.5818, 0.5562], ["Ga", 0.3786, 0.4735, 0.5093], ["B", 0.6134, 0.734, 0.6735], ["O", 0.8693, 0.7928, 0.8976], ["O", 0.2431, 0.5592, 0.4903], ["O", 0.4863, 0.9496, 0.7073], ["B", 0.7711, 0.9187, 0.6261], ["B", 0.0968, 0.1547, 0.6388], ["O", 0.2061, 0.2394, 0.9129], ["O", 0.6799, 0.6926, 0.5204], ["B", 0.9104, 0.801, 0.6707], ["O", 0.2873, 0.7485, 0.5269], ["O", 0.0048, 0.4439, 0.7747], ["B", 0.8256, 0.1362, 0.5276], ["O", 0.3139, 0.8079, 0.6914], ["Ga", 0.4467, 0.2268, 0.5337], ["O", 0.7339, 0.0979, 0.7139], ["B", 0.582, 0.2479, 0.5915], ["O", 0.0799, 0.2482, 0.6661], ["Ga", 0.0075, 0.5306, 0.5689], ["B", 0.6927, 0.2069, 0.6994], ["O", 0.0889, 0.7036, 0.5039], ["Ga", 0.8206, 0.7331, 0.9433], ["O", 0.9842, 0.6162, 0.7286], ["O", 0.9721, 0.8203, 0.7056], ["O", 0.739, 0.0652, 0.5101], ["O", 0.6938, 0.7906, 0.6972], ["O", 0.664, 0.9768, 0.638], ["Ga", 0.7211, 0.6882, 0.8248], ["Ga", 0.5225, 0.9788, 0.6072], ["Ga", 0.633, 0.7559, 0.4738], ["B", 0.4729, 0.9553, 0.7503], ["O", 0.7466, 0.446, 0.6313], ["O", 0.9893, 0.2251, 0.7293], ["Ga", 0.6291, 0.5026, 0.5521], ["O", 0.91, 0.7851, 0.4273], ["B", 0.8948, 0.2944, 0.4454], ["O", 0.4999, 0.4701, 0.8196], ["O", 0.362, 0.4378, 0.9542], ["Ga", 0.06, 0.199, 0.5628], ["O", 0.9901, 0.275, 0.4687], ["Ga", 0.2746, 0.7839, 0.7474], ["O", 0.2476, 0.7161, 0.4422], ["B", 0.6238, 0.9297, 0.8026], ["O", 0.1189, 0.5938, 0.8279], ["Ga", 0.0265, 0.5771, 0.6688], ["O", 0.4302, 0.4688, 0.4389], ["B", 0.2752, 0.3574, 0.5797], ["O", 0.5069, 0.7864, 0.6601], ["Ga", 0.761, 0.7418, 0.5637], ["B", 0.8412, 0.3569, 0.5442], ["O", 0.7958, 0.209, 0.4434], ["O", 0.2263, 0.9685, 0.4847], ["O", 0.5712, 0.0315, 0.82], ["O", 0.4889, 0.2606, 0.9444], ["B", 0.429, 0.8776, 0.6767], ["O", 0.7786, 0.4582, 0.534], ["O", 0.6567, 0.0959, 0.975], ["O", 0.054, 0.7816, 0.8598], ["O", 0.1707, 0.1488, 0.5152], ["O", 0.9129, 0.4444, 0.9785], ["O", 0.3736, 0.874, 0.9764], ["O", 0.1141, 0.7733, 0.7553], ["Ga", 0.8962, 0.2941, 0.7663], ["B", 0.0306, 0.2908, 0.6992], ["O", 0.283, 0.7154, 0.6278], ["Ga", 0.4339, 0.2219, 0.7247], ["Ga", 0.7148, 0.0497, 0.4589], ["O", 0.8587, 0.9041, 0.6547], ["O", 0.6185, 0.6081, 0.8586], ["B", 0.4298, 0.3605, 0.9306], ["O", 0.6083, 0.1034, 0.4191], ["B", 0.0257, 0.7403, 0.7307], ["O", 0.5614, 0.3395, 0.5641], ["O", 0.4668, 0.2252, 0.8163], ["O", 0.9498, 0.111, 0.5275], ["O", 0.1811, 0.0728, 0.96], ["O", 0.3756, 0.8934, 0.7669], ["O", 0.7674, 0.3986, 0.7534], ["B", 0.1971, 0.6035, 0.4533], ["O", 0.8816, 0.3892, 0.4198], ["O", 0.4124, 0.6548, 0.8444], ["Ga", 0.0917, 0.3615, 0.9107], ["O", 0.4799, 0.573, 0.5375], ["O", 0.0319, 0.2351, 0.9499], ["O", 0.7753, 0.2809, 0.6774], ["O", 0.7092, 0.6263, 0.9616], ["O", 0.5231, 0.8511, 0.5743], ["B", 0.2657, 0.0672, 0.506], ["O", 0.9103, 0.8197, 0.4971], ["O", 0.8822, 0.6618, 0.8424], ["O", 0.1126, 0.4873, 0.9525], ["O", 0.3223, 0.347, 0.5413], ["B", 0.5018, 0.1177, 0.8012], ["O", 0.1797, 0.6397, 0.684], ["O", 0.8526, 0.8623, 0.9798], ["O", 0.4799, 0.8009, 0.4896], ["O", 0.2418, 0.7677, 0.8249], ["O", 0.014, 0.1355, 0.6097], ["Ga", 0.0491, 0.1183, 0.4775], ["O", 0.3294, 0.4403, 0.604], ["Ga", 0.4535, 0.7482, 0.5415], ["O", 0.4644, 0.0931, 0.7621], ["O", 0.7888, 0.88, 0.5888], ["O", 0.1808, 0.2865, 0.5883], ["B", 0.4197, 0.3485, 0.4516], ["O", 0.1991, 0.0771, 0.6399], ["O", 0.4756, 0.3368, 0.4887], ["B", 0.257, 0.7198, 0.6664], ["B", 0.7847, 0.315, 0.832], ["B", 0.1965, 0.6567, 0.5229], ["B", 0.9766, 0.7328, 0.5168], ["Ga", 0.5321, 0.3208, 0.8545], ["B", 0.758, 0.4827, 0.7822], ["B", 0.1471, 0.1742, 0.9413], ["O", 0.8568, 0.2322, 0.8133], ["Ga", 0.6659, 0.9519, 0.7059], ["O", 0.1162, 0.5429, 0.4326], ["O", 0.025, 0.4283, 0.7035], ["B", 0.3322, 0.6857, 0.8164], ["O", 0.703, 0.8843, 0.447], ["O", 0.7178, 0.5983, 0.7793], ["O", 0.1249, 0.1216, 0.423], ["O", 0.3487, 0.2611, 0.437], ["O", 0.5147, 0.1424, 0.5819], ["O", 0.9139, 0.6905, 0.652], ["B", 0.9359, 0.7474, 0.8677], ["O", 0.7876, 0.2435, 0.5451], ["O", 0.3639, 0.366, 0.7414], ["O", 0.9765, 0.6545, 0.9634], ["O", 0.3854, 0.0848, 0.5148], ["O", 0.9562, 0.983, 0.4509], ["Ga", 0.2309, 0.5705, 0.6091], ["O", 0.3853, 0.8904, 0.419], ["O", 0.6438, 0.6155, 0.6614], ["O", 0.6506, 0.2521, 0.6235], ["O", 0.6925, 0.8502, 0.8224], ["Ga", 0.9737, 0.5106, 0.8321], ["B", 0.008, 0.496, 0.7393], ["B", 0.512, 0.5782, 0.8428], ["O", 0.3912, 0.9729, 0.6459], ["O", 0.6385, 0.6538, 0.4277], ["B", 0.999, 0.5299, 0.9649], ["O", 0.3387, 0.1521, 0.6873], ["O", 0.4409, 0.3909, 0.8919], ["O", 0.5975, 0.9156, 0.7627], ["B", 0.9233, 0.8588, 0.4586], ["O", 0.6843, 0.6107, 0.5926], ["O", 0.8055, 0.444, 0.8205], ["O", 0.5803, 0.2553, 0.7033]]}, "structure_after_r2scan": {"lattice_angstrom": [[10.9, 0.0, 0.0], [0.0, 10.9, 0.0], [0.0, 0.0, 34.272]], "sites_fractional": [["Ga", 0.0127, 0.0187, 0.3983], ["Ga", 0.2354, 0.2274, 0.3997], ["Ga", 0.9968, 0.4905, 0.3981], ["Ga", 0.2796, 0.7825, 0.3922], ["Ga", 0.4949, 0.996, 0.3942], ["Ga", 0.7162, 0.2271, 0.3945], ["Ga", 0.526, 0.5439, 0.4026], ["Ga", 0.7538, 0.7555, 0.4016], ["P", 0.1283, 0.3702, 0.3596], ["P", 0.3699, 0.1237, 0.3568], ["P", 0.1211, 0.8785, 0.3588], ["P", 0.384, 0.6324, 0.3579], ["P", 0.6178, 0.3846, 0.3617], ["P", 0.87, 0.1237, 0.3579], ["P", 0.63, 0.8731, 0.3578], ["P", 0.8738, 0.6231, 0.3599], ["Ga", 0.0004, 0.251, 0.3186], ["Ga", 0.2479, 0.9995, 0.3172], ["Ga", 0.9964, 0.7469, 0.3192], ["Ga", 0.2515, 0.4991, 0.3195], ["Ga", 0.4968, 0.2535, 0.3192], ["Ga", 0.7502, 0.9978, 0.3173], ["Ga", 0.5053, 0.7533, 0.3169], ["Ga", 0.7519, 0.4994, 0.3193], ["P", 0.125, 0.125, 0.2783], ["P", 0.375, 0.375, 0.2783], ["P", 0.125, 0.625, 0.2783], ["P", 0.375, 0.875, 0.2783], ["P", 0.625, 0.125, 0.2783], ["P", 0.875, 0.375, 0.2783], ["P", 0.625, 0.625, 0.2783], ["P", 0.875, 0.875, 0.2783], ["Ga", 0.0, 0.0, 0.2385], ["Ga", 0.25, 0.25, 0.2385], ["Ga", 0.0, 0.5, 0.2385], ["Ga", 0.25, 0.75, 0.2385], ["Ga", 0.5, 0.0, 0.2385], ["Ga", 0.75, 0.25, 0.2385], ["Ga", 0.5, 0.5, 0.2385], ["Ga", 0.75, 0.75, 0.2385], ["P", 0.125, 0.375, 0.1988], ["P", 0.375, 0.125, 0.1988], ["P", 0.125, 0.875, 0.1988], ["P", 0.375, 0.625, 0.1988], ["P", 0.625, 0.375, 0.1988], ["P", 0.875, 0.125, 0.1988], ["P", 0.625, 0.875, 0.1988], ["P", 0.875, 0.625, 0.1988], ["Ga", 0.0, 0.25, 0.159], ["Ga", 0.25, 0.0, 0.159], ["Ga", 0.0, 0.75, 0.159], ["Ga", 0.25, 0.5, 0.159], ["Ga", 0.5, 0.25, 0.159], ["Ga", 0.75, 0.0, 0.159], ["Ga", 0.5, 0.75, 0.159], ["Ga", 0.75, 0.5, 0.159], ["P", 0.125, 0.125, 0.1193], ["P", 0.375, 0.375, 0.1193], ["P", 0.125, 0.625, 0.1193], ["P", 0.375, 0.875, 0.1193], ["P", 0.625, 0.125, 0.1193], ["P", 0.875, 0.375, 0.1193], ["P", 0.625, 0.625, 0.1193], ["P", 0.875, 0.875, 0.1193], ["Ga", 0.0027, 0.0034, 0.0785], ["Ga", 0.2564, 0.2451, 0.078], ["Ga", 0.0041, 0.498, 0.0809], ["Ga", 0.2467, 0.7493, 0.0781], ["Ga", 0.4974, 0.0033, 0.0793], ["Ga", 0.7475, 0.2535, 0.0779], ["Ga", 0.4999, 0.4965, 0.0759], ["Ga", 0.7445, 0.7527, 0.0827], ["P", 0.127, 0.3727, 0.0392], ["P", 0.3854, 0.128, 0.0363], ["P", 0.128, 0.8807, 0.0371], ["P", 0.3629, 0.6181, 0.0356], ["P", 0.6269, 0.3724, 0.0334], ["P", 0.8766, 0.1295, 0.0383], ["P", 0.6231, 0.872, 0.042], ["P", 0.8721, 0.6282, 0.0473], ["Ga", 0.9771, 0.2801, 0.9998], ["Ga", 0.2715, 0.9934, 0.9962], ["Ga", 0.9701, 0.7707, 0.008], ["Ga", 0.2452, 0.4802, 0.9926], ["Ga", 0.5415, 0.2079, 0.9911], ["Ga", 0.7508, 0.9936, 0.0023], ["Ga", 0.4657, 0.7808, 0.0069], ["Ga", 0.7535, 0.5193, 0.0021], ["B", 0.7013, 0.3412, 0.6501], ["B", 0.2736, 0.083, 0.6636], ["Ga", 0.3795, 0.4724, 0.7805], ["Ga", 0.3167, 0.851, 0.4726], ["B", 0.1086, 0.7075, 0.8396], ["O", 0.9114, 0.6884, 0.5513], ["O", 0.9482, 0.3803, 0.5531], ["O", 0.6706, 0.2854, 0.8601], ["O", 0.3178, 0.6345, 0.7807], ["B", 0.673, 0.5712, 0.6338], ["O", 0.0401, 0.5373, 0.62], ["O", 0.971, 0.4153, 0.8775], ["O", 0.1516, 0.5934, 0.5574], ["Ga", 0.3607, 0.4839, 0.5138], ["B", 0.579, 0.7433, 0.6753], ["O", 0.8401, 0.7846, 0.8984], ["O", 0.2309, 0.569, 0.492], ["O", 0.4565, 0.9562, 0.7116], ["B", 0.7417, 0.9275, 0.6296], ["B", 0.0691, 0.1689, 0.6387], ["O", 0.1984, 0.2429, 0.9133], ["O", 0.6617, 0.7032, 0.5239], ["B", 0.8773, 0.8072, 0.6751], ["O", 0.2706, 0.7601, 0.528], ["O", 0.9699, 0.4444, 0.7761], ["B", 0.8121, 0.1455, 0.5264], ["O", 0.28, 0.8208, 0.6948], ["Ga", 0.4316, 0.2403, 0.5364], ["O", 0.7057, 0.1034, 0.7181], ["B", 0.5666, 0.2625, 0.5938], ["O", 0.0471, 0.2601, 0.6664], ["Ga", 0.9895, 0.539, 0.5686], ["B", 0.6583, 0.2079, 0.7019], ["O", 0.0731, 0.713, 0.5044], ["Ga", 0.8077, 0.732, 0.9461], ["O", 0.9533, 0.6214, 0.7325], ["O", 0.9387, 0.8254, 0.7101], ["O", 0.7281, 0.0682, 0.5107], ["O", 0.66, 0.7961, 0.6998], ["O", 0.6345, 0.986, 0.6411], ["Ga", 0.6947, 0.6863, 0.8275], ["Ga", 0.4945, 0.9928, 0.6102], ["Ga", 0.6216, 0.7624, 0.4752], ["B", 0.4453, 0.9574, 0.7545], ["O", 0.7286, 0.4594, 0.6389], ["O", 0.96, 0.2311, 0.7297], ["Ga", 0.6152, 0.5185, 0.553], ["O", 0.9001, 0.792, 0.4282], ["B", 0.8887, 0.2995, 0.4453], ["O", 0.4766, 0.4679, 0.8236], ["O", 0.3645, 0.4298, 0.9624], ["Ga", 0.0433, 0.211, 0.5624], ["O", 0.9845, 0.282, 0.4687], ["Ga", 0.2461, 0.7871, 0.7511], ["O", 0.2386, 0.7228, 0.4429], ["B", 0.599, 0.9303, 0.8059], ["O", 0.0944, 0.5892, 0.829], ["Ga", 0.9963, 0.5843, 0.6701], ["O", 0.4229, 0.4757, 0.4387], ["B", 0.2532, 0.3721, 0.5835], ["O", 0.4717, 0.7965, 0.6632], ["Ga", 0.7494, 0.7509, 0.5664], ["B", 0.8252, 0.3683, 0.5422], ["O", 0.7903, 0.2133, 0.444], ["O", 0.2193, 0.9793, 0.4855], ["O", 0.5446, 0.0295, 0.8244], ["O", 0.4864, 0.258, 0.9444], ["B", 0.3971, 0.8887, 0.6803], ["O", 0.7639, 0.4728, 0.5347], ["O", 0.652, 0.0942, 0.9764], ["O", 0.0303, 0.7729, 0.8634], ["O", 0.1589, 0.1567, 0.5167], ["O", 0.9062, 0.4432, 0.9797], ["O", 0.3729, 0.8752, 0.9775], ["O", 0.0858, 0.777, 0.7585], ["Ga", 0.8644, 0.291, 0.7676], ["B", 0.9992, 0.2992, 0.7], ["O", 0.2484, 0.7326, 0.6309], ["Ga", 0.4002, 0.2166, 0.7287], ["Ga", 0.7049, 0.0558, 0.4593], ["O", 0.8262, 0.9109, 0.6592], ["O", 0.5929, 0.6102, 0.8623], ["B", 0.4221, 0.3597, 0.9343], ["O", 0.6021, 0.109, 0.4191], ["B", 0.9959, 0.7443, 0.7342], ["O", 0.5494, 0.3537, 0.5664], ["O", 0.4376, 0.2222, 0.8224], ["O", 0.9363, 0.1222, 0.5273], ["O", 0.1781, 0.0791, 0.9622], ["O", 0.3534, 0.8885, 0.7715], ["O", 0.7281, 0.3895, 0.7582], ["B", 0.1889, 0.6099, 0.4541], ["O", 0.8746, 0.3935, 0.4195], ["O", 0.3854, 0.651, 0.8477], ["Ga", 0.0787, 0.3603, 0.9109], ["O", 0.4613, 0.585, 0.5417], ["O", 0.0248, 0.2352, 0.9505], ["O", 0.7407, 0.2903, 0.6835], ["O", 0.696, 0.6298, 0.9667], ["O", 0.4909, 0.8662, 0.5775], ["B", 0.2562, 0.0778, 0.5074], ["O", 0.8947, 0.8292, 0.4979], ["O", 0.8581, 0.66, 0.8423], ["O", 0.105, 0.4859, 0.953], ["O", 0.3074, 0.3581, 0.5462], ["B", 0.4728, 0.1162, 0.8065], ["O", 0.1455, 0.6528, 0.6868], ["O", 0.8491, 0.8619, 0.9811], ["O", 0.4679, 0.8076, 0.4912], ["O", 0.216, 0.7644, 0.8275], ["O", 0.9894, 0.1495, 0.6089], ["Ga", 0.0419, 0.1253, 0.4774], ["O", 0.3031, 0.4558, 0.6084], ["Ga", 0.4363, 0.7607, 0.5429], ["O", 0.4332, 0.0927, 0.7675], ["O", 0.7618, 0.8897, 0.5924], ["O", 0.1551, 0.304, 0.5902], ["B", 0.4072, 0.3597, 0.4534], ["O", 0.1734, 0.0938, 0.6402], ["O", 0.4561, 0.3526, 0.492], ["B", 0.2226, 0.7344, 0.6694], ["B", 0.7598, 0.3098, 0.8348], ["B", 0.1805, 0.6687, 0.5238], ["B", 0.9614, 0.7438, 0.5176], ["Ga", 0.5093, 0.3189, 0.8591], ["B", 0.7252, 0.4764, 0.7863], ["B", 0.142, 0.1769, 0.9423], ["O", 0.8325, 0.2291, 0.8154], ["Ga", 0.6367, 0.957, 0.7104], ["O", 0.1097, 0.5469, 0.4337], ["O", 0.9924, 0.4362, 0.7049], ["B", 0.3071, 0.6827, 0.8193], ["O", 0.6919, 0.8903, 0.4489], ["O", 0.6854, 0.5922, 0.7829], ["O", 0.119, 0.126, 0.4237], ["O", 0.3389, 0.2686, 0.4396], ["O", 0.4951, 0.1586, 0.5853], ["O", 0.8798, 0.6968, 0.6561], ["B", 0.9103, 0.7417, 0.8692], ["O", 0.7697, 0.2564, 0.5405], ["O", 0.341, 0.3634, 0.7464], ["O", 0.9662, 0.6523, 0.9633], ["O", 0.3746, 0.0976, 0.5171], ["O", 0.95, 0.9888, 0.4516], ["Ga", 0.2054, 0.5874, 0.6107], ["O", 0.3794, 0.8948, 0.4197], ["O", 0.6073, 0.6269, 0.6614], ["O", 0.6378, 0.2649, 0.6253], ["O", 0.6686, 0.8491, 0.8245], ["Ga", 0.9483, 0.5066, 0.8335], ["B", 0.9748, 0.5005, 0.7414], ["B", 0.4872, 0.5768, 0.8466], ["O", 0.3627, 0.9873, 0.6501], ["O", 0.6321, 0.6575, 0.4298], ["B", 0.9908, 0.5282, 0.965], ["O", 0.2894, 0.1459, 0.6962], ["O", 0.4231, 0.397, 0.8961], ["O", 0.5725, 0.9205, 0.7658], ["B", 0.9119, 0.8669, 0.4593], ["O", 0.6771, 0.6172, 0.5952], ["O", 0.7785, 0.4399, 0.8241], ["O", 0.5396, 0.2415, 0.7017]]}, "definitions": "The barrier for holes is the channel's valence edge less the insulator's, and that for electrons is the insulator's conduction edge less the channel's. By our own rule, the glass's valence edge passes over one filled level for every 20 anions, which in oxides usually puts it 0.2 to 0.7 eV under the highest, and with nitrogen can put it further. Its conduction edge passes over up to as many empty levels that are spread over fewer than ten atoms.", "run_times": ["r²SCAN and HSE06 on the channel's crystal in our DFT code (8 atoms): 15 s on 16 vCPUs (AMD EPYC).", "melt, quench and vibrations of the glass with PET-MAD, 6 runs (125 atoms): 2,158 to 3,386 s each on 4 vCPUs (AMD EPYC).", "r²SCAN relaxation of the glass in our DFT code, 6 runs (125 atoms): 205 to 811 s each on 16 vCPUs (AMD EPYC, Intel Xeon).", "levels of the glass in our DFT code, once with HSE06 and twice with dielectric-dependent PBE0, 6 runs (125 atoms): 286 to 542 s each on 16 vCPUs (AMD EPYC).", "melt and quench of the insulator on the channel with PET-MAD, 10 runs (250 atoms): 810 to 1,609 s each on 16 vCPUs (AMD EPYC, Intel Xeon).", "r²SCAN relaxation of the stack in our DFT code, 10 runs (250 atoms): 189 to 366 s each on 16 vCPUs (AMD EPYC, Intel Xeon)."]}